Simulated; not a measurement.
{"film": "amorphous In–Ga oxide (In:Ga = 1:5)", "defect": "one H in an oxygen vacancy", "method": "Plane-wave PAW DFT in VASP 6.6.1, with the potentials In_d, Ga_d_GW, Zn, O and H, at 450 eV, in a periodic amorphous cell of about 72 metal atoms, made self-consistent at the one k-point (¼, ¼, ¼). Each run begins with a rough one in PBEsol, which in a charged cell gives a BRMIX warning, as it starts from neutral atoms. Every run is a single point at a structure that r²SCAN relaxed in our DFT code, in a cell that a learned potential had quenched. A defect's structure is a minimum from a search about one site. It needn't be the lowest there, nor its charge the stable one. The cell has one defect for about 100 O, and a uniform background cancels any charge. Its O are matched to the perfect film's by the least movement, which also names any vacant site, and a distance from the defect is from the nearest of that site and its H. r²SCAN and LAK are meta-GGAs, and HSE06 is a screened hybrid. A quadrupole coupling, as NMR sees it, is C_Q = eQV_zz/h, where V_zz is the largest principal value in size of the electric field gradient at the nucleus, with the atoms at rest and no spin. η is that tensor's asymmetry, from 0 to 1, and near 1 the sign of C_Q means little. Q is 2.85783 for ²H, −25.58 for ¹⁷O, 772 for ¹¹⁵In, 107 for ⁷¹Ga and 122 for ⁶⁷Zn, in mb (Pyykkö, Mol. Phys. 116, 1328, 2018), the last good to 8%. The cores are frozen, so their polarisation is left out. The atoms described are any H, any hydroxyl's O, the nearest metal to any H on metal and, where electrons are trapped, the nearby metal or pair of metals whose spheres gain most s electrons in r²SCAN. Beside an H, those must also match the metals that hold the electrons in our DFT code. If that leaves no O or no metal, the most changed one is added, which is that within 4 Å whose 1s level the defect moves most, up or down. In, Ga and Zn count as bonded to O within 2.65, 2.35 and 2.5 Å, and to H within 2.45, 2.2 and 2.25, and H to O within 1.3.", "film's_making": "The film is modelled by 8 cubic, periodic and stoichiometric cells of 180 atoms, with no surface and no hydrogen of their own. A learned potential cooled each from a melt, at 10 K/ps from 1,900 to 700 K, at no pressure. r²SCAN relaxed the cells to zero pressure, though a cube keeps a shear stress of about 1 GPa, and aged them: it put a vacancy (neutral, and +2) or a proton at each O, or a hydride beside each metal atom, relaxed, undid that and relaxed again, and kept any form that was over 0.04 eV lower with no O–O or metal–metal bond. A wider search can still find lower ones. A sputtered or ALD film isn't made so, and its structure may differ.", "known_errors": "Against PySCF's r²SCAN with all electrons in 11 small molecules, the gradients at In, Ga and Zn were on average 10 to 12% too small with the usual potentials, and 2 to 4% with semicore ones, which free the next s and p shells. With either they were about 4% too small at O, and 3% too large at H. In four cells of amorphous InGaZnO₄, semicore potentials raised In's by 10%, Ga's by 9% and Zn's by 4%. No value here is corrected for that. In five defects' cells with the usual potentials, a cutoff of 600 eV or four k-points moved an element's in r²SCAN by under 1% on average. No larger cell was tried, and no second code has repeated a film.", "lab_check": "Against seven measured couplings of Zn, Ga and O in crystalline oxides and hydroxides, r²SCAN's median miss was 20%, which misses our bar of 15%, LAK's 20% and HSE06's 18%. r²SCAN's were 20 to 26% too small at three Ga, 43% at the one Zn, and up to 17% too large at three O. With semicore potentials, which we tried afterwards, its median miss was 18%. We found none at In or H, or in a film.", "series": "Quadrupole couplings: single H atoms in oxygen vacancies in amorphous In–Ga oxide (In:Ga = 1:5)", "cell": {"name": "cell 6, site 101", "atoms_with_no_defect": "In12 Ga60 O108", "side_Å": 13.13, "film's_density_g/cm³": 5.5}, "charge": "−1", "hydrogen_is": "H on metal", "metals_about_the_vacant_site_in_the_perfect_film": "InGa2", "atoms_within_4_Å_of_the_defect_or_described_below,_by_their_numbers_in_this_cell,_xyz_in_Å": "the vacant site: 0.80 -0.02 1.03; H 179: 0.00 0.00 0.00; Ga 24: 0.84 -1.29 0.99; Ga 34: 1.23 0.36 2.75; In 9: 1.27 0.67 -1.19; Ga 71: -1.69 1.18 -0.44; O 108: 2.32 -1.05 -0.21; O 144: -2.06 -0.51 -1.28; O 142: -0.52 -2.45 0.29; O 145: -0.43 1.97 -1.51; O 75: -1.70 1.30 1.45; O 162: 0.68 -0.95 -2.54; Ga 41: -2.21 -1.79 0.07; O 136: 2.96 1.47 2.29; O 91: 1.56 2.60 -0.05; O 132: 1.34 -2.79 2.07; Ga 51: -1.10 -1.40 -2.70; O 121: 0.46 1.59 3.82; O 86: 1.95 -0.84 4.06; Ga 58: 2.57 3.04 1.38; Ga 26: 3.92 -1.70 0.35; O 73: -3.10 -1.16 1.49; O 130: -1.09 -1.66 3.83; Ga 47: 0.16 3.68 -0.84; O 128: 4.09 -1.58 2.17; Ga 22: -0.12 -3.09 3.14; O 137: -3.12 2.33 -0.32; O 87: 2.97 0.81 -2.43", "about_this_form": ["This form is a minimum in r²SCAN, but not in HSE06. Relaxing it in HSE06 in our DFT code led to another structure, with a move of 0.5 Å. All values here, HSE06's included, are at r²SCAN's structure.", "A wider search in r²SCAN has since found a lower form at this site and charge.", "In r²SCAN this form's highest filled level lies over the conduction edge or within 0.3 eV of it, so in a larger cell the band may take its electrons.", "Its H is bonded as at charge +1, and metals nearby trap the two further electrons. Except in Ga-rich films with no In, such forms nearly always lie over their site's form at +1 in HSE06, even with the Fermi level at the conduction edge."], "nuclei": [{"nucleus": "²H of atom 179", "is": "an H on metal", "neighbours_(and_how_many_O_each_metal_has)": "Ga at 1.83 Å (3 O), In at 1.86 Å (5 O), Ga at 2.11 Å (4 O); nearest O at 2.48 and 2.52 Å", "C_Q_MHz": {"r²SCAN": -0.043, "LAK": -0.045, "HSE06": -0.045}, "η": {"r²SCAN": 0.39, "LAK": 0.39, "HSE06": 0.38}}, {"nucleus": "¹⁷O of atom 132", "is": "the most changed O within 4 Å", "neighbours_(and_how_many_O_each_metal_has)": "Ga at 1.83 Å (4 O), Ga at 1.92 Å (3 O), In at 2.14 Å (6 O)", "from_the_defect_Å": 3.02, "in_the_perfect_film": "Ga at 1.81 Å (4 O), Ga at 1.83 Å (4 O), In at 2.15 Å (6 O)", "moved_from_there_Å": 0.05, "in_the_perfect_film_in_r²SCAN": {"C_Q_MHz": 4.32, "η": 0.7}, "C_Q_MHz": {"r²SCAN": 3.69, "LAK": 3.42, "HSE06": 3.84}, "η": {"r²SCAN": 0.74, "LAK": 0.84, "HSE06": 0.71}}, {"nucleus": "⁷¹Ga of atom 24", "is": "a metal with a share of the trapped electrons", "neighbours": "O at 1.92, 1.92 and 1.92 Å; H at 1.83 Å; nearest metal Ga at 2.45 Å", "from_the_defect_Å": 1.28, "in_the_perfect_film": "O at 1.81, 1.81, 1.84 and 1.86 Å; nearest metal In at 2.94 Å", "moved_from_there_Å": 0.68, "s_electrons_gained_in_r²SCAN": 0.04, "in_the_perfect_film_in_r²SCAN": {"C_Q_MHz": -16.9, "η": 0.5}, "C_Q_MHz": {"r²SCAN": 13.4, "LAK": -14.7, "HSE06": -14.6}, "η": {"r²SCAN": 0.99, "LAK": 0.92, "HSE06": 0.91}}, {"nucleus": "⁷¹Ga of atom 34", "is": "a metal with a share of the trapped electrons", "neighbours": "O at 1.80, 1.92 and 2.10 Å; nearest metal Ga at 2.45 Å", "from_the_defect_Å": 1.82, "in_the_perfect_film": "O at 1.78, 1.85, 1.87 and 1.95 Å; nearest metal Ga at 3.17 Å", "moved_from_there_Å": 0.22, "s_electrons_gained_in_r²SCAN": 0.17, "in_the_perfect_film_in_r²SCAN": {"C_Q_MHz": 21.2, "η": 0.82}, "C_Q_MHz": {"r²SCAN": -41.8, "LAK": -43.0, "HSE06": -43.9}, "η": {"r²SCAN": 0.63, "LAK": 0.62, "HSE06": 0.6}}], "other_atoms_within_4_Å": {"columns": "the atom (and its neighbours), its distance from the defect in Å, C_Q in MHz in the perfect film in r²SCAN, the same here in r²SCAN, LAK and HSE06, and η here in r²SCAN", "rows": ["In 9 (5 O and 1 H, was 6 O) 1.86 -155 -210 -210 -219 0.93", "Ga 71 (4 O and 1 H, was 4 O) 2.11 -19.9 -17.4 -17.4 -18.1 0.61", "O 108 (InGa2) 2.22 4.48 4.79 4.42 5.03 0.67", "O 144 (Ga3) 2.48 5.48 5.28 5.11 5.40 0.32", "O 142 (Ga3) 2.52 4.44 4.29 4.02 4.45 0.39", "O 145 (InGa2) 2.52 4.64 4.10 3.89 4.27 0.54", "O 75 (Ga3) 2.58 4.82 4.64 4.43 4.75 0.20", "O 162 (In2Ga) 2.80 6.09 5.99 5.57 6.23 0.49", "Ga 41 (4 O) 2.84 24.7 18.5 18.7 19.2 0.89", "O 136 (Ga3) 2.91 5.46 5.74 5.37 5.85 0.29", "O 91 (InGa2) 2.94 5.20 5.01 4.68 5.24 0.43", "Ga 51 (5 O) 3.23 -14.4 -12.4 -12.5 -12.9 0.60", "O 121 (Ga2) 3.24 -5.76 -5.41 -4.98 -5.67 0.57", "O 86 (In2Ga) 3.35 4.80 4.25 3.84 4.48 0.47", "Ga 58 (4 O) 3.55 22.5 21.0 20.9 21.7 0.55", "Ga 26 (4 O) 3.61 5.3 12.0 11.9 12.5 0.60", "O 73 (InGa2) 3.63 4.76 4.76 4.41 4.98 0.41", "O 130 (InGa2) 3.76 4.28 4.47 4.22 4.60 0.78", "Ga 47 (5 O) 3.78 9.3 9.5 9.4 9.8 0.71", "O 128 (InGa2) 3.82 5.45 5.73 5.40 5.93 0.23", "Ga 22 (4 O) 3.84 -15.5 -19.0 -18.9 -19.8 0.47", "O 137 (Ga2) 3.91 5.05 5.27 5.00 5.45 0.30", "O 87 (InGa2) 3.92 5.49 5.21 4.91 5.40 0.40"]}, "run_times": ["r²SCAN ground state, with core levels and field gradients, in VASP, 2 runs (180 atoms): 748 to 977 s each on 16 vCPUs (AMD EPYC, Intel Xeon).", "LAK ground state, with core levels and field gradients, in VASP (180 atoms): 897 s on 16 vCPUs (AMD EPYC).", "HSE06 ground state, with core levels and field gradients, in VASP (180 atoms): 4,102 s on 16 vCPUs (Intel Xeon)."]}